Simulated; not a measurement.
{"formula": "GdPd2Si2", "space_group": "I4/mmm", "property": "shifts of the vibrations at Γ with pressure", "method": {"name": "harmonic modes at Γ, from force constants by displacements in r²SCAN, in cells with 2% less and more volume, with the shape and atoms relaxed, in the same magnetic order", "program": "The DFT code, with our own scripts for the modes and their slopes", "known_error": "In our only test on a metal, Sb, the slope was nearly twice the measured one, while in 14 insulators without moments, half of 62 measured slopes, all under 10 cm⁻¹ per GPa, were met within 0.4."}, "notes": ["A Grüneisen parameter is −d ln ν/d ln V, and a slope is that times the frequency over the bulk modulus, both at zero pressure and 0 K.", "In our tests, two codes' Grüneisen parameters differed by up to 0.15 for lines above 170 cm⁻¹, and mostly by up to 0.4 for those from 90 to 150, and none under 90 was compared. For a line near 90 cm⁻¹ that pressure softens fast, they were −5.9 and −4.4.", "In our tests on 20 non-magnetic metals in r²SCAN, 1.5 times the k-points along each axis changed the highest line's Grüneisen parameter by 3% or less in 18, and by 10 and 14% in the other two.", "The magnetic order lowers the symmetry, and so splits some lines. Their means are given.", "The k-points can move a metal's low modes far: in our tests a denser mesh raised one by half in one metal, and made a large imaginary one real in another.", "The remaining notes are on the crystal's structure and ground state.", "r²SCAN can choose the wrong magnetic order in a metal."], "caution": "Some of these results are doubtful; see the notes after them.", "structure": {"cell": {"a": 4.16, "c": 9.922}, "sites": [["Gd", "2a", 0, 0, 0], ["Pd", "4d", 0, 0.5, 0.25], ["Si", "4e", 0, 0, 0.3822]], "relaxed_in": "r²SCAN", "starting_structure": "a calculated one from the Materials Project"}, "values": {"highest_mode_slope_cm-1_per_GPa": 7.2, "highest_mode_gruneisen_parameter": 2.28, "least_gruneisen_parameter_of_modes_from_50_cm-1": 1.56, "modes": [{"frequency_cm-1": 109, "symmetry": "B1g", "allowed_in": "Raman", "gruneisen_parameter": 2.0, "slope_cm-1_per_GPa": 1.6, "kinetic_energy_and_motion": "Pd 100%"}, {"frequency_cm-1": 112, "symmetry": "Eu", "allowed_in": "infrared", "gruneisen_parameter": 2.3, "slope_cm-1_per_GPa": 1.9, "kinetic_energy_and_motion": "Gd 61%, Pd 38%"}, {"frequency_cm-1": 131, "symmetry": "Eg", "allowed_in": "Raman", "gruneisen_parameter": 2.7, "slope_cm-1_per_GPa": 2.6, "kinetic_energy_and_motion": "Pd 89%"}, {"frequency_cm-1": 133, "symmetry": "A2u", "allowed_in": "infrared", "gruneisen_parameter": 2.2, "slope_cm-1_per_GPa": 2.2, "kinetic_energy_and_motion": "Gd 63%, Pd 31%"}, {"frequency_cm-1": 267, "symmetry": "A2u", "allowed_in": "infrared", "gruneisen_parameter": 1.67, "slope_cm-1_per_GPa": 3.2, "kinetic_energy_and_motion": "Si 81%, Pd 19%; stretches Pd–Si"}, {"frequency_cm-1": 284, "symmetry": "Eu", "allowed_in": "infrared", "gruneisen_parameter": 1.95, "slope_cm-1_per_GPa": 4.0, "kinetic_energy_and_motion": "Si 86%; stretches Pd–Si"}, {"frequency_cm-1": 299, "symmetry": "Eg", "allowed_in": "Raman", "gruneisen_parameter": 1.56, "slope_cm-1_per_GPa": 3.4, "kinetic_energy_and_motion": "Si 89%; stretches Pd–Si"}, {"frequency_cm-1": 432, "symmetry": "A1g", "allowed_in": "Raman", "gruneisen_parameter": 2.28, "slope_cm-1_per_GPa": 7.2, "kinetic_energy_and_motion": "Si 100%; stretches Si–Si and Pd–Si"}], "bulk_modulus_GPa": 137, "percent_change_of_axes_for_1_percent_of_volume": {"a": 0.4, "c": 0.19}}, "ground_state": {"method": "r²SCAN", "program": "dft", "energy_above_hull_meV_per_atom": 0, "magnetic_order": "antiferromagnetic"}, "notes_on_the_results": {"notes": ["If it's really a metal, free electrons largely hide the infrared lines.", "A separate calculation of its harmonic spectrum, by frozen waves, found no imaginary mode at its own wavevectors.", "The remaining notes are on the crystal's structure and ground state.", "Learned potentials relaxed some other structures of this formula and put them higher, and DFT didn't calculate them, so one may still be lower."]}, "run_times": {"this_property": ["r²SCAN relaxation in a fixed cell, 7 runs (10 atoms, 576 k-points, spin-polarised): from 21 s (2 steps) to 40 s (4 steps) on 16 vCPUs (AMD EPYC), summing to 3.8 min.", "r²SCAN finite-difference Γ-point phonons with their ground state, 3 runs (10 atoms, 576 k-points, spin-polarised): 23 to 33 min each on 16 vCPUs (Intel Xeon), summing to 88 min.", "Together these used 24 vCPU-hours."]}}